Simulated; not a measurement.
{"material": "amorphous In₈₄Si₁₀Sn₆ oxide", "nominal_atomic_percent": {"In": 32.56, "O": 61.24, "Si": 3.88, "Sn": 2.33}, "how_its_cells_were_made": "The learned potential PET-MAD-S 1.6 cooled 6 melts of about 98 atoms (starting temperature 3100 to 3600 K) at 73 to 200 K/ps, with its pressure corrected to DFT's, to 45% of their starting temperature, and then to 300 K in a few ps. VASP, in r²SCAN+rVV10 without spin, then relaxed each glass's atoms and volume at 0 K. Springs kept the hot anions from pairing. So fast a quench leaves more disorder than a real glass has, and the composition may really crystallise or unmix.", "cell": "Number 2 of 6. One cell's values scatter about the glass's.", "atoms_in_the_cell": {"In": 32, "O": 60, "Si": 4, "Sn": 2}, "structure": {"method": "A learned potential's quench, last relaxed in r²SCAN+rVV10 by our DFT code.", "cubic_cell_side_angstrom": 10.914, "positions_angstrom": {"In": [[5.46, 10.18, 2.04], [1.11, 6.56, 6.7], [9.16, 6.27, 4.97], [9.68, 4.0, 2.54], [4.86, 7.24, 6.85], [8.22, 4.94, 10.72], [3.47, 4.44, 7.13], [7.08, 2.01, 2.32], [3.54, 9.48, 5.1], [4.19, 2.48, 10.85], [6.69, 2.93, 8.22], [3.33, 5.52, 3.98], [1.42, 8.58, 9.03], [7.09, 8.28, 10.82], [8.83, 9.59, 2.88], [7.85, 10.67, 8.82], [3.72, 1.81, 3.19], [0.99, 5.13, 9.91], [5.43, 1.1, 5.81], [2.0, 1.05, 6.97], [9.85, 2.13, 10.34], [0.78, 0.4, 3.31], [3.27, 7.14, 1.14], [2.61, 10.53, 0.27], [6.3, 4.09, 5.2], [10.43, 7.03, 0.97], [4.72, 10.36, 8.69], [6.34, 7.04, 3.4], [1.09, 3.33, 4.95], [9.6, 3.54, 7.46], [8.78, 1.36, 5.27], [10.6, 9.54, 6.3]], "O": [[8.6, 2.52, 3.55], [7.1, 0.04, 5.17], [0.82, 1.79, 0.2], [2.05, 5.17, 5.61], [0.46, 4.33, 0.94], [10.51, 4.87, 4.2], [3.0, 3.53, 3.97], [1.93, 1.24, 4.85], [6.26, 10.12, 10.24], [10.02, 10.61, 4.53], [8.43, 3.08, 0.8], [4.56, 10.86, 3.92], [9.18, 8.79, 0.68], [3.78, 9.14, 1.39], [9.89, 6.18, 9.97], [8.14, 8.33, 9.09], [0.11, 7.66, 5.13], [10.26, 10.85, 1.8], [0.71, 9.64, 10.76], [8.9, 5.78, 1.63], [1.4, 7.03, 0.03], [7.79, 3.06, 6.31], [5.19, 1.51, 1.49], [4.97, 5.7, 8.29], [2.13, 5.8, 8.35], [8.18, 8.21, 4.28], [10.64, 8.2, 2.69], [7.98, 4.82, 8.61], [10.04, 5.56, 6.88], [10.73, 3.6, 9.17], [2.83, 3.25, 1.23], [7.86, 7.13, 6.55], [6.64, 8.39, 1.89], [5.85, 8.95, 7.48], [3.51, 0.92, 9.75], [8.71, 10.03, 6.99], [1.69, 9.4, 4.06], [8.49, 1.97, 8.74], [4.79, 5.54, 5.58], [0.54, 2.58, 2.76], [7.4, 10.91, 2.22], [3.84, 10.91, 6.69], [3.82, 5.62, 10.72], [4.6, 6.27, 2.56], [10.51, 2.23, 6.09], [6.44, 6.2, 10.57], [6.19, 0.84, 7.93], [2.41, 0.64, 2.03], [5.55, 3.76, 9.92], [1.97, 6.92, 3.09], [7.42, 5.41, 4.07], [1.05, 10.29, 7.61], [5.72, 2.45, 4.05], [2.01, 3.02, 7.21], [2.91, 7.91, 6.39], [5.09, 3.07, 6.79], [5.48, 8.29, 4.94], [9.43, 0.06, 10.18], [10.78, 7.91, 7.85], [3.28, 9.1, 9.58]], "Si": [[10.16, 10.08, 0.38], [5.16, 5.42, 9.89], [0.94, 8.0, 3.72], [1.25, 2.9, 1.29]], "Sn": [[7.22, 9.05, 5.95], [8.95, 6.74, 8.22]]}}, "density": {"method": "The volume that VASP's r²SCAN+rVV10 gave after the learned potential's quench.", "known_error": "It was 4% from the measured density (root mean square) in 45 oxide glasses and dense films.", "g_per_cm3": 6.37}, "thermal_conductivity": {"method": "Calculated by the harmonic theory of Allen and Feldman, in r²SCAN+rVV10 without spin, by our plane-wave PAW DFT code. That relaxed the cell's atoms again at its volume, to 0.003 eV/Å, and found its force constants by perturbation theory, at 500 eV and Γ. They were interpolated to 4×4×4 wavevectors, with the long-ranged forces of the Born charges. A mode's diffusivity sums its couplings to the others by the heat flux, and we gave that sum's delta function a Gaussian's standard deviation of 1.1 meV, which is four spacings of the lower half of the modes. The modes have Bose–Einstein statistics, and the structure is frozen at every temperature. Anharmonicity, the long free paths of sound waves, any electrons' heat and a film's interfaces are left out.", "known_error": "It usually reads low, and it failed its check on films. For about 55 bulk oxide glasses at room temperature, it gave a median 0.8 of the measured value, and 0.65 to 1.1 for eight in ten. About a quarter of those were measured as diffusivities, which we multiplied by our own heat capacities. For 19 oxide and nitride films the median was 0.8 too, but that range was 0.5 to 1.6, and it predicted the changes between one laboratory's films no better than assuming none. In–Zn and In–Ga–Zn oxides read 0.45 to 0.75, and no oxide of Hf or Zr could be checked. Other temperatures are nearly unchecked, and the cold values can be much lower still, as Si₃N₄'s was at 100 K.", "at_300_k_w_per_m_k": 0.72, "along_x_y_and_z_at_300_k_w_per_m_k": [0.708, 0.722, 0.73], "by_temperature_w_per_m_k": {"100 K": 0.421, "150 K": 0.544, "200 K": 0.627, "250 K": 0.682, "300 K": 0.72, "400 K": 0.765, "500 K": 0.789, "600 K": 0.804}}, "dielectric_response": {"method": "Perturbation theory in r²SCAN+rVV10 by our DFT code, on a shifted 2×2×2 mesh, with the ions' part from the harmonic modes at Γ. One soft mode can dominate that part in a cell.", "known_error": "These weren't themselves checked against measurements. In 356 oxide cells both constants were a median 2% above those of a method in VASP, whose static constant erred by about 25% against measured oxides. That one was 1.6 to 1.8 times too high for five of nine films with much La or Zr, and only 0.4 to 0.6 of the four highest measured constants, those of Nb₂O₅, SrTa₂O₆, LaLuO₃ and a bismuth borate.", "electronic_dielectric_constant": 4.2, "static_dielectric_constant": 14.8, "mean_born_charges_e": {"In": 3.24, "O": -2.08, "Si": 3.3, "Sn": 4.0}}, "notes_on_the_results": {"remarks": ["1 of the 6 melts showed Bragg peaks at first, and ended amorphous only when cooled again, faster."]}, "run_times": ["r²SCAN+rVV10 relaxation, perturbation theory with a field and Allen–Feldman sums in our DFT code (98 atoms): 663 s on 16 vCPUs (AMD EPYC)."]}